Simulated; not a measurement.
{"material": "amorphous Nb₆₃Ti₃₇ oxide", "nominal_atomic_percent": {"Nb": 19.0, "O": 69.83, "Ti": 11.16}, "how_its_cells_were_made": "The learned potential PET-MAD-S 1.6 cooled 6 melts of about 98 atoms (starting temperature 3300 to 3600 K) at 73 to 80 K/ps, with its pressure corrected to DFT's, to 45% of their starting temperature, and then to 300 K in a few ps. VASP, in r²SCAN+rVV10 without spin, then relaxed each glass's atoms and volume at 0 K. Springs kept the hot anions from pairing. So fast a quench leaves more disorder than a real glass has, and the composition may really crystallise or unmix.", "cell": "Number 1 of 6. One cell's values scatter about the glass's.", "atoms_in_the_cell": {"Nb": 18, "O": 67, "Ti": 11}, "structure": {"method": "A learned potential's quench, last relaxed in r²SCAN+rVV10 by our DFT code.", "cubic_cell_side_angstrom": 10.853, "positions_angstrom": {"Nb": [[5.41, 9.27, 4.07], [9.69, 4.1, 8.59], [1.05, 7.15, 9.28], [0.34, 4.55, 5.37], [1.14, 1.26, 6.98], [8.53, 7.1, 4.98], [1.77, 9.37, 3.65], [6.41, 2.7, 5.02], [8.73, 9.86, 2.75], [10.16, 1.93, 0.55], [6.87, 6.82, 8.26], [8.59, 9.69, 9.92], [8.67, 1.19, 7.25], [5.8, 5.53, 3.29], [3.66, 5.24, 7.63], [3.77, 1.71, 9.16], [5.76, 10.56, 0.62], [10.49, 9.34, 6.62]], "O": [[1.28, 7.72, 2.53], [10.78, 5.55, 9.07], [4.96, 3.92, 1.99], [2.97, 3.14, 3.78], [0.36, 9.03, 4.93], [5.36, 9.46, 5.92], [10.04, 5.46, 2.1], [9.22, 0.75, 3.39], [1.62, 8.78, 10.07], [4.03, 0.05, 10.62], [6.17, 1.38, 1.21], [1.28, 10.27, 7.21], [5.13, 1.43, 4.63], [3.94, 6.06, 3.19], [10.58, 9.69, 2.28], [6.57, 10.06, 9.78], [3.2, 1.33, 2.27], [8.78, 8.76, 6.03], [4.18, 0.09, 8.11], [2.2, 9.79, 1.69], [5.4, 4.37, 4.64], [7.31, 6.7, 6.52], [2.68, 7.96, 4.69], [2.04, 4.57, 1.45], [1.94, 5.08, 6.33], [6.23, 3.45, 6.8], [0.29, 2.25, 2.25], [0.7, 6.83, 0.35], [7.21, 3.07, 3.38], [9.0, 0.73, 10.6], [4.21, 6.13, 6.1], [10.15, 6.36, 5.18], [5.99, 7.48, 3.91], [5.56, 8.14, 8.24], [9.91, 3.67, 4.05], [6.55, 3.82, 10.52], [3.55, 10.18, 4.0], [5.56, 2.11, 9.08], [1.92, 1.64, 8.62], [8.65, 3.08, 1.4], [8.06, 7.91, 9.22], [7.76, 5.52, 4.16], [9.98, 8.88, 10.76], [8.01, 5.08, 8.73], [8.13, 2.05, 5.7], [9.95, 4.5, 6.79], [9.38, 10.27, 8.28], [7.77, 9.81, 1.14], [8.72, 8.07, 3.36], [7.08, 5.18, 1.87], [0.82, 0.76, 0.2], [1.33, 5.46, 3.89], [10.39, 2.21, 7.84], [5.19, 9.48, 1.98], [2.69, 6.38, 8.79], [7.05, 0.22, 7.37], [0.15, 7.9, 7.79], [0.68, 2.65, 5.47], [3.2, 2.39, 0.04], [5.43, 5.41, 8.54], [7.03, 10.11, 3.83], [10.15, 0.45, 6.08], [3.61, 3.47, 8.07], [2.81, 1.47, 6.07], [1.32, 0.48, 4.04], [10.48, 3.27, 10.22], [8.14, 2.62, 8.49]], "Ti": [[2.52, 0.56, 0.8], [6.51, 3.63, 8.6], [8.72, 4.42, 2.78], [10.66, 1.75, 3.88], [2.94, 6.2, 4.71], [3.25, 3.28, 1.93], [0.93, 5.87, 2.02], [0.76, 8.7, 0.91], [5.6, 9.97, 7.7], [6.66, 3.24, 1.26], [3.23, 1.38, 4.31]]}}, "density": {"method": "The volume that VASP's r²SCAN+rVV10 gave after the learned potential's quench.", "known_error": "It was 4% from the measured density (root mean square) in 45 oxide glasses and dense films.", "g_per_cm3": 4.25}, "thermal_conductivity": {"method": "Calculated by the harmonic theory of Allen and Feldman, in r²SCAN+rVV10 without spin, by our plane-wave PAW DFT code. That relaxed the cell's atoms again at its volume, to 0.003 eV/Å, and found its force constants by perturbation theory, at 500 eV and Γ. They were interpolated to 4×4×4 wavevectors, with the long-ranged forces of the Born charges. A mode's diffusivity sums its couplings to the others by the heat flux, and we gave that sum's delta function a Gaussian's standard deviation of 1.2 meV, which is four spacings of the lower half of the modes. The modes have Bose–Einstein statistics, and the structure is frozen at every temperature. Anharmonicity, the long free paths of sound waves, any electrons' heat and a film's interfaces are left out.", "known_error": "It usually reads low, and it failed its check on films. For about 55 bulk oxide glasses at room temperature, it gave a median 0.8 of the measured value, and 0.65 to 1.1 for eight in ten. About a quarter of those were measured as diffusivities, which we multiplied by our own heat capacities. For 19 oxide and nitride films the median was 0.8 too, but that range was 0.5 to 1.6, and it predicted the changes between one laboratory's films no better than assuming none. In–Zn and In–Ga–Zn oxides read 0.45 to 0.75, and no oxide of Hf or Zr could be checked. Other temperatures are nearly unchecked, and the cold values can be much lower still, as Si₃N₄'s was at 100 K.", "at_300_k_w_per_m_k": 0.949, "along_x_y_and_z_at_300_k_w_per_m_k": [0.989, 0.982, 0.876], "by_temperature_w_per_m_k": {"100 K": 0.473, "150 K": 0.655, "200 K": 0.786, "250 K": 0.88, "300 K": 0.949, "400 K": 1.04, "500 K": 1.09, "600 K": 1.12}}, "dielectric_response": {"method": "Perturbation theory in r²SCAN+rVV10 by our DFT code, on a shifted 2×2×2 mesh, with the ions' part from the harmonic modes at Γ. One soft mode can dominate that part in a cell.", "known_error": "These weren't themselves checked against measurements. In 356 oxide cells both constants were a median 2% above those of a method in VASP, whose static constant erred by about 25% against measured oxides. That one was 1.6 to 1.8 times too high for five of nine films with much La or Zr, and only 0.4 to 0.6 of the four highest measured constants, those of Nb₂O₅, SrTa₂O₆, LaLuO₃ and a bismuth borate.", "electronic_dielectric_constant": 5.03, "static_dielectric_constant": 29.5, "mean_born_charges_e": {"Nb": 6.64, "O": -2.67, "Ti": 5.41}}, "run_times": ["r²SCAN+rVV10 relaxation, perturbation theory with a field and Allen–Feldman sums in our DFT code (96 atoms): 451 s on 16 vCPUs (AMD EPYC)."]}